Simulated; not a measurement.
{"formula": "RbZn3F9", "space_group": "P6/mmm", "property": "optical response and colour of a metal", "method": {"name": "r²SCAN", "program": "dft", "known_error": "In our tests on 21 metals, its reflectance near 633 nm missed the measured one by 4 percentage points in the median, but by 19 to 28 in copper, TiN and AuAl₂, and in an earlier test by 38 in VN."}, "notes": ["The spectrum is that of independent particles, without local fields or spin–orbit coupling. The free electrons' damping isn't calculated, but taken as 0.1 eV. The transitions between bands are smeared by 0.1 eV, and their lifetimes, which would smooth peaks and dips, are left out.", "A reflectance is a flat surface's at normal incidence, and the colour is that of its mirror reflection in daylight. They and ε are means over polarisations. The film is free-standing and has that mean ε, and the sunlight is AM1.5G. The sphere is far smaller than the wavelength, and a value for a range is a mean over photon energy. The dip is the lowest clear local minimum from 390 to 750 nm, and its place is only rough.", "The lowest plasmon is taken as the first energy at which ε₁ rises through zero with an ε₂ under 2, or under 5 if that zero is sharp. The strongest peak of energy loss can lie far higher."], "caution": "The crystal's structure or ground state is in some doubt; see the notes after the results.", "structure": {"cell": {"a": 7.358, "c": 3.843}, "sites": [["Rb", "1a", 0, 0, 0], ["Zn", "3g", 0.5, 0, 0.5], ["F", "3f", 0.5, 0, 0], ["F", "6m", 0.2019, 0.4038, 0.5]], "relaxed_in": "r²SCAN", "starting_structure": "a calculated one from the Alexandria database"}, "values": {"unscreened_plasma_energy_of_free_electrons_eV": 2.62, "least_unscreened_plasma_energy_over_polarisations_eV": 2.33, "polarisation_of_plasmon_and_onset": "along c", "lowest_plasmon_eV": 2.72, "interband_onset_eV": null, "width_of_clear_window_above_plasmon_eV": 8.3, "reflectance_percent": {"450 nm": 28, "550 nm": 33, "633 nm": 26, "650 nm": 27}, "permittivity_at_633_nm": {"ε1": -0.38, "ε2": 1.4}, "dip_in_reflectance": {"wavelength_nm": 620, "reflectance_percent": 25}, "interband_ε2": {"0.5 eV": 11, "0.75 eV": 2.6, "1 eV": 2.9, "1.25 eV": 1.5, "1.5 eV": 0.27, "2 eV": 1.4, "3 eV": 0.05, "5 eV": 0.04}, "plasmonic_quality_−ε1/ε2_at_633_nm": 0.27, "colour_CIELAB": {"L*": 63, "a*": -14, "b*": 6, "C*": 16}, "sunlight_absorbed_by_an_opaque_piece_percent": 48, "daylight_through_a_10_nm_film_percent": 88, "width_of_hyperbolic_range_eV": 0.0, "absorption_of_a_small_sphere_in_water_um2_per_um3": {"400 to 700 nm": 16, "700 to 1350 nm": 48}, "mean_interband_ε2_from_800_to_2500_nm": 2.8}, "ground_state": {"method": "r²SCAN", "program": "dft", "energy_above_hull_meV_per_atom": 19, "magnetic_order": "none"}, "notes_on_the_results": {"notes": ["The free electrons' plasma energy is 2.62 eV (2.3 across c and 3.1 along c). The plasmon is given for light polarised along c, where the crystal conducts best. With the transitions between bands, the lowest plasmon lies at 2.72 eV, where that polarisation's ε₁ rises through zero and ε₂, with the free electrons' part, is 0.08. By axis, the lowest plasmons are: 2.32 eV across c and 2.72 eV along c.", "Up to 8 eV, the mean ε₂ of the transitions between bands has a local peak of 1.4 at 2.0 eV. For light polarised along c, the ε₂ of the transitions between bands is already over 1 at 0.3 eV, the lowest energy that is looked at, so no onset is given. But it falls under 1 higher up. Counting only energies below 5 eV, it stays there longest from 2.26 eV, and that stretch ends at 11.02 eV. It stays under 1 from the plasmon up to 11.02 eV, which is a clear window of 8.30 eV.", "At 633 nm, by axis, ε is −0.20 + 1.5i across c and −0.75 + 1.3i along c. Depending on the polarisation, it reflects 22% across c and 34% along c, a contrast of 13 points by the unrounded values.", "Between 0.5 and 5 eV, a small sphere of it in water absorbs with its most prominent peak at 1.53 eV, where its cross-section for each volume is 146 μm² per μm³ and ε is −3.5 + 0.40i for the polarisation that absorbs most. The sphere's plasmon needs ε₁ near −3.5 and a small ε₂.", "From 2.33 eV to 2.60 eV, ε₁ is negative for one polarisation and positive for another, and that is the widest of several such stretches. But to count as hyperbolic it has to be larger in size than ε₂ in both, and no such range is 0.05 eV wide. Within that stretch it comes nearest at 2.40 eV, where ε is 0.17 + 0.99i across c and −1.0 + 0.22i along c.", "The remaining notes are on the crystal's structure and ground state.", "By the formula's charges, its anions' p bands have holes, which r²SCAN tends to spread too far. A real crystal would probably trap those, on single anions or between two, and so have a gap."]}, "run_times": {"this_property": ["r²SCAN single point with independent-particle optics (13 atoms, 396 k-points, 112 bands, k·p interpolation between the k-points): 69 s on 4 vCPUs (Intel Xeon)."]}}